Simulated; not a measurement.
{"step": "Cu(acac)2* → Cu(CH3C(O)CHC(CH2)O)(acac)* + H*", "covered_by": "C2H5*, 5 in the cell, or 2.7 a nm²", "abbreviations": {"acac": "acetylacetonate, C5H7O2"}, "face": "θ-CuAl₂(001)", "about": "Part of a network of reactions for the thermal atomic layer deposition of CuAl2 on itself. The slab was cut from the crystal at rev-vdW-DF2's lattice (a = 6.044, c = 4.870 Å), and is 7.1 Å thick, with its lowest 55% of atoms held and Al outermost. In rev-vdW-DF2 it had the lowest surface energy of 29 endings of 9 low-index faces that aren't polar, each in its smallest cell, at chemical potentials midway between those of the film's equilibria with its two neighbouring solids. In rev-vdW-DF2's tests of this slab with Cl, CO and an adatom, a finer k-mesh than the energies' moved an energy of adsorption by up to 0.07 eV (5.8%), a wider cell (where the site was the same) by 0.02 eV (1.8%), and more held layers by 0.10 eV (8.0%), where the percentages are of those energies' mean size. The film is taken to be this form of the crystal, though it may grow in another, or be amorphous.", "method": "Plane-wave PAW DFT in our DFT code. rev-vdW-DF2 made the structures and vibrations, from starts that learned potentials proposed, and r²SCAN+rVV10, optB88-vdW and RPBE are single points on those structures. optB88-vdW is close kin to rev-vdW-DF2, so their agreement shows little. RPBE has no dispersion, so it binds large fragments too weakly, to the slab and to each other. A star marks what is adsorbed. Energies are electronic, with no zero-point energy unless they say so. PET-MAD ran with D3 dispersion. The slab is Al80Cu30, with its lowest 60 atoms held, in a cell of 1.83 nm² by 25 Å, with a dipole correction. Its k-mesh is 2×2 shifted for structures and 3×3 for energies, which are extrapolated from a Gaussian smearing of 0.2 eV. Each energy had a search for lower electronic states. rev-vdW-DF2's also tested for a magnet, and the other methods have spin only where it found one. In a bond or a structure the slab's atoms are marked (s) and the layer's (l), and z is from the slab's highest atom under the layer alone. Atoms count as bonded within 1.22 times the sum of their covalent radii plus 0.1 Å, and hollows of different stacking aren't told apart. Wavenumbers are with the slab held still, so by the reduced mass the stretch of a bond to one of its atoms is too low, by up to about half where that atom is much the lighter. The layer is held still too, so the stretch of a heavy atom's bond to one of its light atoms can be several times too low. The layer's copies are spectators, and whatever the equation names is added to them. Every structure has that same count, which stay whole on the slab but are arranged anew, and its energy is taken against the layer alone, as its own search arranged it, which needn't be the lowest way. What is added can squeeze the spectators into the rest of a small cell, which can cost more than on a wide face at this coverage. Only a metal atom that is added, bare or in a complex, may bond to spectators, and not if one of its ligands is their like. Any other bond to one counts as another species, and so as another step. Whether such a layer would form, or last at a process's temperature, isn't tested here. Each reactant and product is at its lowest found, in a cell of its own with the whole layer. But Cu(acac)2* was sought by landing the free molecule, so a lower form may lie behind a barrier. A path may pass through such a form, and the values still count from the given one.", "the_layer_alone_in_rev-vdW-DF2": {"copies_by_their_bonds": {"C to 1 Al": 5}}, "search": "The learned potential PET-MAD began 18 scans and 40 guesses with the bonds half made, tried tops in 80 further arrangements of the spectators, and refined the lowest. A further search put DFT's top on the clean face among the spectators. DFT tried only the lowest few paths, and a lower one may exist. Moves between sites, of the spectators too, are taken to be faster than the step.", "known_errors": ["Against 15 barriers of small molecules on Ru, Rh, Ir and NiAl, derived from measurements (three are those of functionals that match molecular beams, one of them RPBE), the mean absolute error was 0.41 eV (46% of the mean size) in rev-vdW-DF2, 0.50 (55%) in r²SCAN+rVV10, 0.35 (39%) in optB88-vdW and 0.16 (18%) in RPBE. On average rev-vdW-DF2 put the 7 from the gas 0.56 eV (77%) too low, the 5 splittings on the surface 0.29 eV (31%) too low and the 3 recombinations 0.28 eV (22%) too high. In rev-vdW-DF2, 29 differences between them of over 0.2 eV (0.87 on average) were 58% off, and 86% had the right sign. So rev-vdW-DF2 missed our pass mark (0.2 eV and 25%, with differences under 50% off and 85% right in sign). RPBE met it. Trends between faces are barely tested. No measured case had a halogen, a precursor or a large ligand, or was on Mo or a silicide.", "In all 26 whole reactions that were checked against tabulated enthalpies (of metal halides, carbonyls and RuO₄), all four methods put the way from the gaseous precursor to the film too far uphill, by a mean 1.6 to 1.9 eV a molecule (47% to 57% of the mean size). Their spread doesn't show this error, and how it's shared among the steps is unknown.", "That check is of clean faces. Among spectators only two values were checked, water's binding among O on Ru and CO's barrier to burning among O on Rh (with 0.44 of a layer, against the measured 0.5), and the mean absolute error was 0.18 eV (20% of the mean size) in rev-vdW-DF2, 0.33 (37%) in r²SCAN+rVV10, 0.18 (21%) in optB88-vdW and 0.27 (30%) in RPBE. These are too few for a pass.", "A lower arrangement may exist. A fragment that is no step's reactant has seldom had such a start.", "Of 161 random states and tops on covered faces, a search twice as long from another seed found one lower by over 0.1 eV for 29 (18%), by 1.12 eV at most, and only a higher one for 25. It found one for 1 of the 2 that had none.", "In 14 random cases with no spin in the narrower cells, VASP's r²SCAN+rVV10 gave the saddles' heights over their two ends within 0.008 eV of this program's on average (1.0% of their mean size), and 0.04 eV at worst."], "outcome": "The top is a saddle that was converged on DFT's forces, with a negative curvature along its mode. DFT relaxations from its two sides gave the structures before and after it. Those could stop at 0.05 eV/Å, so either may be a shelf and no true minimum.", "top_above_the_reactants_eV": {"covered": {"rev-vdW-DF2": 1.05, "r²SCAN+rVV10": 0.94, "optB88-vdW": 1.09, "RPBE": 0.89, "range": "0.20 eV, 20% of their mean size (0.15 eV without RPBE)"}, "clean": {"rev-vdW-DF2": 1.11, "r²SCAN+rVV10": 1.38, "optB88-vdW": 1.16, "RPBE": 0.87}}, "top_above_the_free_molecule_eV": {"covered": {"rev-vdW-DF2": -3.58, "r²SCAN+rVV10": -3.8, "optB88-vdW": -4.01, "RPBE": -0.47, "range": "3.54 eV, 119% of their mean size (0.43 eV without RPBE)", "signs": "agree"}, "clean": {"rev-vdW-DF2": -3.51, "r²SCAN+rVV10": -3.36, "optB88-vdW": -3.79, "RPBE": -1.34}}, "rise_of_the_top_from_the_clean_face_eV": {"rev-vdW-DF2": -0.07, "r²SCAN+rVV10": -0.44, "optB88-vdW": -0.21, "RPBE": 0.87, "range": "1.31 eV, 330% of their mean size (0.37 eV without RPBE)", "signs": "differ, but only by RPBE's"}, "entrance": "PET-MAD pressed the molecule through the layer onto the slab and lifted it off in several ways, and DFT relaxed only the highest point of the lowest one or two, with the height of its centre held and springs that keep its bonds from stretching far, which can raise it. A point whose layer then moved by over 0.8 Å is passed over, so the easiest way in may be lower. It lay 4.9 Å from the slab, and at -0.23 eV against the free molecule in rev-vdW-DF2. So no clear barrier over the gas was seen, but the potential may hide one further in. The layer moved by up to 0.6 Å in that relaxation, so a point further in may lie higher.", "rates": {"about": "By transition-state theory, at kT/h over the highest in free energy of the top and the two sides, with no tunnelling, diffusion or count of equivalent paths. Where two fragments meet, a constant is per site, and is to be multiplied by both coverages. The adsorbate's atoms vibrate harmonically on a rigid slab, with imaginary modes and those under 50 cm⁻¹ raised to that, which understates the entropy of what is loosely bound. They leave out the layer's own vibrations and the entropy of its arrangements. The products apart have no energy here, so no rise to them is counted.", "°C": [200, 300, 400], "forward": {"rev-vdW-DF2_zero_point_change_to_the_top_eV": -0.17, "rev-vdW-DF2_prefactor_over_the_top_at_300_°C_per_s": "8.4e+12", "log10_rate_constant_per_s": {"rev-vdW-DF2": [3.4, 5.1, 6.3], "r²SCAN+rVV10": [4.6, 6.1, 7.2], "optB88-vdW": [3.1, 4.8, 6.1], "RPBE": [5.1, 6.6, 7.6], "range": [2.0, 1.8, 1.5], "range_without_RPBE": [1.5, 1.3, 1.1]}}, "from_the_gas": {"about": "Of an ideal gas that is trapped at every collision, and then either leaves or takes this step, on 15 sites a nm². It assumes a free way to where the path begins, which may be a ready hole in the layer, so the real chance may be orders of magnitude lower.", "collisions_per_site_and_s_at_10_Pa": [5000.0, 4500.0, 4200.0], "log10_chance_per_collision_if_the_way_in_is_free": {"rev-vdW-DF2": [0.0, 0.0, 0.0], "r²SCAN+rVV10": [0.0, 0.0, 0.0], "optB88-vdW": [0.0, 0.0, 0.0], "RPBE": [-1.1, -2.2, -2.9], "range": [1.1, 2.2, 2.9], "range_without_RPBE": [0.0, 0.0, 0.0]}}}, "in_rev-vdW-DF2": {"apart": {"Cu(acac)2*": "Cu to 4 Al and 1 Cu; O to 1 Al (×3); C to 1 Al; O to 2 Al"}, "along_the_path": {"before": {"eV_against_the_top_on_the_structures_mesh": -0.81, "parting_C16–H19_Å": 1.11, "bonded": "Cu to 4 Al and 1 Cu; O to 1 Al (×4)"}, "top": {"eV_against_the_top_on_the_structures_mesh": 0.0, "parting_C16–H19_Å": 1.63, "bonded": "Cu to 4 Al and 1 Cu; O to 1 Al (×4); H to 1 Al"}, "after": {"eV_against_the_top_on_the_structures_mesh": -0.51, "parting_C16–H19_Å": 3.04, "bonded": "Cu to 4 Al and 1 Cu; O to 1 Al (×4); H to 1 Al"}}, "at_the_top": {"bonds_to_the_slab_Å": {"Cu1–Cu(s)": [2.38], "Cu1–Al(s)": [2.52, 2.56, 2.66, 2.83], "O7–Al(s)": [1.88], "O15–Al(s)": [1.84], "H19–Al(s)": [1.77], "O21–Al(s)": [1.8], "O29–Al(s)": [1.87]}, "own_bonds_Å": {"C2–C6": 1.49, "Cu1–O7": 2.12, "C6–O7": 1.32, "C6–C8": 1.39, "C8–C10": 1.41, "C10–C11": 1.49, "C10–O15": 1.29, "C16–C20": 1.4, "C20–O21": 1.36, "C20–C22": 1.44, "C22–C24": 1.37, "C24–C25": 1.5, "Cu1–O29": 2.09, "C24–O29": 1.36}, "bader_charge_e": -3.07, "bader_charges_e": {"Cu1": 0.02, "C2": 0.01, "C6": 0.65, "O7": -1.32, "C8": -0.02, "C10": 0.72, "C11": 0.0, "O15": -1.36, "C16": -0.06, "C20": 0.53, "O21": -1.36, "C22": -0.04, "C24": 0.53, "C25": 0.03, "O29": -1.33}, "work_function_eV": {"the_layer_alone": 4.24, "with_it": 3.57}, "wavenumbers_cm-1": "1000i 60 64 71 81 86 91 110 118 125 130 140 154 157 170 177 179 197 209 219 225 259 277 307 337 380 384 449 462 487 501 506 515 555 602 619 636 638 753 783 815 876 916 918 930 940 991 997 1002 1005 1007 1012 1034 1121 1150 1176 1262 1283 1292 1334 1342 1348 1350 1357 1384 1406 1410 1411 1424 1427 1460 1477 1535 1561 2902 2925 2927 2976 2980 2981 3026 3033 3043 3048 3073 3105 3119", "to_the_nearest_spectators_Å": ["H18–H(l) 2.10", "H28–H(l) 2.26", "O15–H(l) 2.37"], "structure_Å": "Cu1 0.00 0.00 0.91; C2 -0.35 -1.24 3.85; H3 0.73 -1.15 3.63; H4 -0.48 -1.58 4.88; H5 -0.78 -0.24 3.74; C6 -1.00 -2.16 2.87; O7 -1.01 -1.72 1.63; C8 -1.51 -3.39 3.26; H9 -1.28 -3.72 4.28; C10 -2.33 -4.24 2.49; C11 -2.65 -5.62 2.96; H12 -2.28 -6.34 2.21; H13 -3.74 -5.76 3.02; H14 -2.19 -5.85 3.93; O15 -2.84 -3.82 1.38; C16 4.09 -1.65 2.57; H17 4.77 -1.41 3.40; H18 3.90 -2.71 2.40; H19 5.29 -1.70 1.47; C20 3.05 -0.77 2.29; O21 2.03 -1.17 1.49; C22 2.98 0.54 2.89; H23 3.70 0.72 3.68; C24 2.08 1.55 2.66; C25 2.03 2.77 3.52; H26 2.75 2.73 4.34; H27 1.01 2.89 3.94; H28 2.22 3.67 2.92; O29 1.16 1.57 1.65; Cu(s) 0.09 -0.30 -1.45; Al(s) -1.68 1.21 -0.52; Al(s) 1.56 1.71 -0.17; Al(s) -0.90 -2.26 -0.17; Al(s) 1.97 -1.68 -0.24; Al(s) -3.52 -4.37 -0.24; Al(s) 6.18 -1.72 -0.06; H(l) 5.31 -4.23 2.75; H(l) 1.05 5.55 2.43; H(l) -3.81 -1.87 2.32"}}, "doubts": ["Some of these results are doubtful; see the notes after them."], "notes_on_the_results": {"doubts": ["Cu(acac)2*, with the layer, moves an atom of the slab by about 0.87 Å, so it doesn't simply lie on the face as that was cut.", "On PET-MAD 12 of 56 starts of Cu(acac)2* broke up, so it may split where it reaches the slab, as most of those starts put it in a ready hole in the layer. Its state is only the lowest that stayed whole.", "Cu(acac)2* on the clean face moves an atom of the slab by 0.89 Å, so it doesn't simply lie on the face as that was cut.", "On PET-MAD 29 of 64 starts of Cu(acac)2* on the clean face broke up, so it may split as it lands. Its state is only the lowest that stayed whole.", "The top, with the layer, moves an atom of the slab by about 0.97 Å, so it doesn't simply lie on the face as that was cut."]}, "run_times": ["a search for a fragment's layers with the learned potential PET-MAD (250 atoms): 13,438 s on 16 vCPUs (AMD EPYC).", "anneals by molecular dynamics, and relaxations with a learned potential, and not DFT (145 atoms): 63 s on one shared H100.", "relaxations with a learned potential, and not DFT (145 atoms): 2 s on one shared H100.", "rev-vdW-DF2 relaxation of a slab in our DFT code, 5 runs (145 atoms): 210 to 455 s each on 16 vCPUs (AMD EPYC, Intel Xeon).", "rev-vdW-DF2 single point on a slab in our DFT code, with a search for lower electronic states, 3 runs (145 to 174 atoms): 80 to 715 s each on 16 vCPUs (AMD EPYC, Intel Xeon).", "a search for a fragment's poses with the learned potential PET-MAD (139 atoms): 1,261 s on 16 vCPUs (AMD EPYC).", "a search for a step's saddles with the learned potential PET-MAD, 3 runs (139 to 174 atoms): 1,127 to 5,351 s each on 16 vCPUs (AMD EPYC).", "a search for a fragment's poses among spectators with the learned potential PET-MAD (174 atoms): 2,474 s on 16 vCPUs (Intel Xeon).", "rev-vdW-DF2 search for a saddle and its ends in our DFT code, with the learned potential PET-MAD choosing the steps, 3 runs (174 atoms): 940 to 6,450 s each on 16 vCPUs (AMD EPYC, Intel Xeon).", "r²SCAN+rVV10 single point on a slab in our DFT code, with a search for lower electronic states, 2 runs (145 to 174 atoms): 206 to 277 s each on 16 vCPUs (AMD EPYC).", "optB88-vdW single point on a slab in our DFT code, with a search for lower electronic states, 2 runs (145 to 174 atoms): 91 to 339 s each on 16 vCPUs (Intel Xeon).", "RPBE single point on a slab in our DFT code, with a search for lower electronic states, 2 runs (145 to 174 atoms): 69 to 221 s each on 16 vCPUs (AMD EPYC, Intel Xeon).", "rev-vdW-DF2 force constants of an adsorbate by finite differences in our DFT code, 5 runs (174 atoms): 987 to 2,865 s each on 16 vCPUs (AMD EPYC, Intel Xeon)."]}